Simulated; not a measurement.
{"formula": "Ba4Pu3MoO12", "space_group": "P-1", "property": "relaxed structure and formation energy", "method": {"name": "r²SCAN+U (U = 1 eV on Pu and 2.7 eV on Mo)", "program": "dft", "known_error": "On 18 oxides and halides of Np and Pu in our tests, each left out of the fit of its elements' energies, it missed measured formation enthalpies by 0.04 eV per atom on average, but, partly against estimated enthalpies, it put some halides 0.05 to 0.27 too low."}, "notes": ["A learned potential took the relaxation's first steps, and DFT finished it. No distortion of lower symmetry was looked for, except any that an order of spins or orbitals brings, so the crystal may be unstable against one.", "The values with spin–orbit coupling rest on a further run, with no atom moved and the spins started along c. All the others leave it out.", "The hull is built from a list of measured and predicted phases of these elements, in the same method. Most of those were relaxed by a learned potential and then loosely by DFT, which in a few left the potential's cell as it was.", "The energies of the metals with a U, and of O₂, F₂ and Cl₂, each have a shift that is fitted to measured formation enthalpies.", "The density takes Pu's mass number as 244.", "A label such as Ba1 counts that element's sites, in the structure's order.", "The formation energy is relative to bcc Ba, Pu's fitted energy, Mo's fitted energy and O₂'s fitted energy.", "Our list of phases has no other structure of this formula, so none was compared.", "The moments on plutonium are the spins alone, without the orbital moment, which opposes the spin and is usually as large or larger. The real moments on plutonium, and their order, may be quite different, or they may vanish.", "Plutonium has no stable isotope, so this crystal is radioactive.", "The formation energy isn't corrected for spin–orbit coupling.", "The gap in r²SCAN+U may be too narrow, but a U on Mo or W can also open a gap in a crystal that is really a metal.", "r²SCAN+U can choose the wrong magnetic order, or give one to a crystal that really has none.", "With a U, an order of the d orbitals can distort a crystal far more than it really does."], "caution": "Some of these results are doubtful; see the notes after them.", "values": {"formation_energy_eV_per_atom": -3.159, "energy_above_hull_meV_per_atom": 37, "band_gap_eV": 1.36, "density_g_per_cm3": 8.05, "volume_Å3_per_atom": 16.18, "magnetic_order": "antiferromagnetic", "kind_of_order_is_decided_in_this_method": true, "net_moment_μB_per_formula_unit": 0.0, "band_gap_with_spin_orbit_eV": 1.39, "dimensions_of_bonding": 3, "is_polar": false, "nearest_neighbours_Å": {"Mo–O": 2.04, "Pu–O": 2.16, "Ba–O": 2.76}, "neighbours": {"Ba1, Ba2, Ba3 and Ba4": "12 O at 2.76 to 3.38 Å [distorted BaO₁₂ cuboctahedron]", "Pu1, Pu2 and Pu3": "6 O at 2.16 to 2.30 Å [PuO₆ octahedron]", "Mo": "6 O (2 at 2.04, 2 at 2.06 and 2 at 2.15 Å) [MoO₆ octahedron]", "O1": "2 Pu at 2.16 and 2.20 Å (174° apart) and 4 Ba at 2.94 to 3.16 Å", "O2 and O4": "2 Pu at 2.16 to 2.20 Å (159 to 160° apart) and 4 Ba (2 at 2.76 to 2.87 and 2 at 3.27 to 3.38 Å)", "O3 and O6": "1 Mo at 2.06 to 2.15 Å, 1 Pu at 2.22 to 2.30 Å and 4 Ba at 2.80 to 3.31 Å", "O5": "1 Mo at 2.04 Å, 1 Pu at 2.29 Å and 4 Ba (2 at 2.84 to 2.90 and 2 at 3.25 to 3.32 Å)"}, "shortest_distances_of_other_pairs_Å": {"Ba–Pu": 3.74, "Ba–Mo": 3.74}, "lowest_mixture_of_other_formulas": [{"formula": "BaPuO3", "space_group": "Pnma", "share_of_atoms": 0.625, "formation_energy_eV_per_atom": -3.381, "structure_is_from": "the Materials Project"}, {"formula": "Ba3Mo2O7", "space_group": "I4/mmm", "share_of_atoms": 0.3, "formation_energy_eV_per_atom": -2.705, "structure_is_by_analogy": true}, {"formula": "PuO2", "space_group": "Fm-3m", "share_of_atoms": 0.075, "formation_energy_eV_per_atom": -3.613, "structure_is_from": "the Materials Project"}], "energy_above_that_mixture_meV_per_atom": 37}, "structure": {"cell": {"a": 7.478, "b": 7.493, "c": 7.497, "alpha": 108.95, "beta": 110.04, "gamma": 109.35}, "sites": [["Ba", "1a", 0, 0, 0], ["Ba", "1e", 0.5, 0.5, 0], ["Ba", "1f", 0.5, 0, 0.5], ["Ba", "1g", 0, 0.5, 0.5], ["Pu", "1b", 0, 0, 0.5], ["Pu", "1c", 0, 0.5, 0], ["Pu", "1d", 0.5, 0, 0], ["Mo", "1h", 0.5, 0.5, 0.5], ["O", "2i", 0.0014, 0.2438, 0.7618], ["O", "2i", 0.2073, 0.7415, 0.9483], ["O", "2i", 0.2192, 0.2614, 0.4718], ["O", "2i", 0.299, 0.0442, 0.75], ["O", "2i", 0.2987, 0.5394, 0.2698], ["O", "2i", 0.4878, 0.2574, 0.2587]], "relaxed_in": "r²SCAN+U (U = 1 eV on Pu and 2.7 eV on Mo)", "before_relaxation": {"source": "a calculated one from the Alexandria database", "space_group": "Im-3m", "cell": {"a": 8.699}, "sites": [["Ba", "8c", 0.25, 0.25, 0.25], ["Pu", "6b", 0, 0.5, 0.5], ["Mo", "2a", 0, 0, 0], ["O", "12d", 0.25, 0, 0.5], ["O", "12e", 0.2491, 0, 0]]}}, "notes_on_the_results": {"notes": ["The crystal's relaxation began in space group Im-3m with 20 atoms in the primitive cell, and didn't keep that symmetry.", "Through its 12 O, each Ba shares faces with 6 Ba, 6 Pu and 2 Mo, and corners with 12 Ba. Through its 6 O, each Pu shares faces with 8 Ba, and corners with 4 Pu (Pu–O–Pu 159 to 174°) and 2 Mo. Through its 6 O, Mo shares faces with 8 Ba, and corners with 6 Pu.", "Occupations of the f and d shells' natural orbitals, out of 1 for each spin, with U = 2.7 eV on Mo and 1 eV on Pu: Pu2, majority 0.99 × 4, 0.19, 0.17, 0.15 and minority 0.13, 0.12, 0.09, 0.05, 0.04 × 2, 0.00; Pu1, majority 0.99 × 3, 0.98, 0.18, 0.17, 0.12 and minority 0.13 × 2, 0.11, 0.05 × 2, 0.04, 0.00; Pu3, majority 0.99 × 4, 0.19, 0.18, 0.12 and minority 0.14, 0.12, 0.09, 0.05 × 2, 0.04, 0.00; Mo, majority 0.97 × 2, 0.38, 0.33, 0.29 and minority 0.33, 0.31, 0.21, 0.16 × 2. These 5f orbitals are found without spin–orbit coupling, which would mix them, so the real states are combinations of them.", "The electrons with a U may settle in several states, and this is the lowest that a search found in this cell. The orbitals with a U have less symmetry than the starting structure, and the atoms were free to follow.", "Whether the band gap is direct is left open, since the calculated cell, of 40 atoms, is nearly 4 copies of a smaller one, whose bands it folds together."]}, "run_times": {"relaxation_and_ground_state": ["The learned potential PET-OMat, first guess at the structure, which DFT may not use (20 atoms): 9 s on 4 vCPUs (Intel Xeon).", "r²SCAN+U single point, 2 runs (20 atoms, 3×3×3 k-mesh, spin-polarised): 33 s to 2.4 min each on 4 vCPUs (Intel Xeon).", "r²SCAN+U single point, 45 runs (spin-polarised): from 35 s (40 atoms, 12 k-points, light settings) to 12 min (40 atoms, 24 k-points, light settings) on 16 vCPUs, summing to 3.3 h.", "r²SCAN+U search for the lowest filling of the orbitals, 3 runs (spin-polarised, light settings): from 14 min (20 atoms, 8 k-points) to 20 min (40 atoms, 4 k-points) on 4 vCPUs (Intel Xeon), summing to 53 min.", "r²SCAN+U relaxation, with its SCF unconverged, 4 runs (spin-polarised): from 3.2 min to 6.5 min (both of those: 20 atoms, 5×5×5 k-mesh) on 16 vCPUs, summing to 19 min.", "r²SCAN+U relaxation, 5 runs (20 atoms, spin-polarised): from 21 min (150 k-points, 2 steps) to 4.0 h (5×5×5 k-mesh, 24 steps) on 16 vCPUs (Intel Xeon), summing to 6.0 h.", "r²SCAN+U relaxation, 2 runs (spin-polarised): 12 min (20 atoms, 5×5×5 k-mesh, 2 steps) and 66 min (40 atoms, 75 k-points, 5 steps) on 32 vCPUs (Intel Xeon).", "r²SCAN+U single point with band energies, 4 runs (40 atoms, spin-polarised): from 93 s (12 k-points, bands at 14 k-points) to 10 min (75 k-points, bands at 90 k-points) on 16 vCPUs, summing to 24 min.", "r²SCAN+U+SOC single point with band energies (40 atoms, 12 k-points, bands at 14 k-points): 83 min on 16 vCPUs (Intel Xeon).", "Together these used 229 vCPU-hours."]}}